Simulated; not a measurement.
{"formula": "Ti5Ge2Si2", "space_group": "Cmce", "property": "magnetic moments under pressure", "method": {"name": "r²SCAN, from cells of slightly less and more volume with the shape and atoms relaxed, at 0 K", "program": "dft", "known_error": "In our tests of r²SCAN on three strongly magnetic metals, the net moment's fall with pressure was within 12% of the measured one in two of them, but three times too small in YFe₂, and in 29 crystals whose d ln m/d ln V was 1 or more, another meta-GGA found no magnetic order in half, and typically differed by a factor of two in the rest."}, "caution": "Some of these results are doubtful; see the notes after them.", "values": {"log_moment_slope_with_log_volume": 5.19, "hydrostatic_bulk_modulus_GPa": 137}, "structure": {"cell": {"a": 12.778, "b": 6.72, "c": 6.643}, "sites": [["Ti", "4a", 0, 0, 0], ["Ti", "16g", 0.1326, 0.1684, 0.3305], ["Ge", "8d", 0.2072, 0, 0], ["Si", "8f", 0, 0.1279, 0.6271]], "relaxed_in": "r²SCAN", "starting_structure": "a calculated one from the Alexandria database"}, "ground_state": {"method": "r²SCAN", "program": "dft", "energy_above_hull_meV_per_atom": 25, "magnetic_order": "ferromagnetic", "kind_of_order_is_decided_in_this_method": false}, "notes_on_the_results": {"notes": ["With 2% less and more volume (steps of 0.02 in ln V), and the shape and atoms relaxed, in the same magnetic order, the pressure changes by +2.85 and −2.62 GPa, which is a bulk modulus of 137 GPa. Each 1% of volume changes a by 0.31%, b by 0.34% and c by 0.34%.", "The integral of the spin density's size, which is 0.11 μB per atom, changes by −10.61% when squeezed and by +10.14% when stretched, so d ln m/d ln V is 5.19. The net moment changes by −0.090 and +0.085 μB per formula unit.", "In this method a strain lowers the structure's energy, so it is mechanically unstable, and these results are for it with its symmetry kept.", "The remaining notes are on the crystal's structure and ground state.", "The magnetic order is undecided, since the lowest states are too close to rank with confidence. DFT often gives a metal weak moments that the real one lacks, so this one's may not be real."]}, "run_times": {"this_property": ["r²SCAN relaxation in a fixed cell, 6 runs (18 atoms, 320 k-points, spin-polarised): from 46 s to 2.8 min (both of those: 3 steps) on 16 vCPUs, summing to 9.1 min."]}}